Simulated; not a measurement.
{"formula": "FeGa2VO6", "space_group": "C2/c", "property": "magnetic ground state among collinear orders", "method": {"name": "r²SCAN+U (U = 2.5 eV on Fe and 1 eV on V)", "program": "dft", "known_error": "On oxides and halides with a U in our tests, it told rightly whether a magnet has a net moment or is an antiferromagnet in 158 of 184, missed measured ordered moments by 0.3 μB on average, and gave an order to 10 of 11 that really have none. Its competing phases and elements may have used one too. Put on one zero, their energies agreed within 0.13 meV per atom in nine of ten, but about one magnetic run in fifty ended in another state."}, "notes": ["The moments are spins alone, and a site's is that within a sphere whose radius is about 0.4 of its atom's shortest bond.", "A label such as O2 counts that element's sites, in the structure's order.", "In our tests on oxides, the gap in r²SCAN with a U missed measured ones by 0.5 eV on average, and was about as often too wide as too narrow."], "caution": "Some of these results are doubtful; see the notes after them.", "structure": {"cell": {"a": 9.542, "b": 9.007, "c": 5.172, "beta": 99.07}, "sites": [["Fe", "4e", 0, 0.0876, 0.25], ["Ga", "8f", 0.1884, 0.4087, 0.303], ["V", "4e", 0, 0.7384, 0.25], ["O", "8f", 0.1009, 0.2643, 0.084], ["O", "8f", 0.1164, 0.0982, 0.6418], ["O", "8f", 0.1345, 0.4141, 0.6315]], "relaxed_in": "r²SCAN+U (U = 2.5 eV on Fe and 1 eV on V)", "starting_structure": "a calculated one from the Alexandria database"}, "values": {"magnetic_order": "antiferromagnetic", "kind_of_order_is_decided_in_this_method": false, "net_moment_μB_per_formula_unit": 0.0, "site_moments_μB": {"Fe": [3.48, -3.48], "V": [0.82, -0.82], "O2": [0.07, -0.07]}, "list_of_orders": [{"order": "the ground state's order (spins opposed in none of the Fe–V pairs at 3.02 Å, none at 3.15 Å and all at 4.96 Å)", "energy_meV_per_magnetic_atom": -0.6}, {"order": "parallel spins", "energy_meV_per_magnetic_atom": 0}, {"order": "spins opposed in none of the Fe–V pairs at 3.02 Å, none at 3.15 Å and half at 4.96 Å", "energy_meV_per_magnetic_atom": 0.1}, {"order": "spins opposed in 1/4 of the Fe–V pairs at 3.02 Å, none at 3.15 Å and half at 4.96 Å", "energy_meV_per_magnetic_atom": 1.2}, {"order": "spins opposed in all of the Fe–V pairs at 3.02 Å, all at 3.15 Å and none at 4.96 Å", "energy_meV_per_magnetic_atom": 2.0}, {"order": "Fe opposed to V (spins opposed in all of the Fe–V pairs at 3.02 Å, all at 3.15 Å and all at 4.96 Å)", "energy_meV_per_magnetic_atom": 2.7}]}, "ground_state": {"method": "r²SCAN+U", "program": "dft", "energy_above_hull_meV_per_atom": 43}, "notes_on_the_results": {"notes": ["By their coarse meshes of k-points, the list's energies can be several meV off.", "The magnetic order is undecided, since the lowest states are too close to rank with confidence. One of them has a net moment of 5.0 μB per formula unit, and the values are for another. Spins are parallel out to 3.15 Å, and opposed in all of the Fe–V pairs at 4.96 Å and in none of the V–V pairs at 5.01 Å. The spins form alternating (100) layers, 4.7 Å apart.", "This is the lowest state found from 23 collinear starts. The list's distances and energies, per Fe or V atom, are from rougher runs with fewer k-points, on the structure relaxed from parallel spins. With the full k-points, and relaxed only where that promised a gain, this state lies 0.6 meV per Fe or V atom below parallel spins. Relaxing this order promised next to no gain, so its structure is the one to which the parallel start relaxed. The gap depends on the order: in r²SCAN+U and on the same k-points, another state, with a net moment of 5.0 μB per formula unit, has a gap that is 0.09 eV narrower. In the rougher runs, an opposed order at +3.0 meV per Fe or V atom has a gap in r²SCAN+U that is 0.22 eV wider than parallel spins'. The list leaves out further states, from +2.3 up.", "The electrons with a U may settle in several states, and this is the lowest that a search found in this cell."]}}